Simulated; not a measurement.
{"formula": "PoO2", "space_group": "Fm-3m", "property": "phonon spectrum", "method": {"name": "harmonic phonons by finite displacements in r²SCAN", "program": "Our DFT code for the forces and phonopy 4.13 for the interpolation, with our own scripts for the force constants and sums", "known_error": "In our tests of r²SCAN, 11 of 136 crystals with a measured structure had an imaginary mode, and in 7 crystals whose lowest mode was at 20i to 73i cm⁻¹, VASP's lay within 9 cm⁻¹ of it."}, "notes": ["The force constants are from frozen waves at 19 distinct wavevectors, on a superlattice that is at least 21 Å across.", "The LO–TO splitting is from Born charges and ε∞ found by perturbation theory in our DFT code with r²SCAN.", "The optical frequencies at Γ are without the shift of the longitudinal modes.", "The zone's boundary is listed only where a wave doubles the cell.", "The dispersion's lines are in the reciprocal axes of the conventional cell, and run from Γ up to the wave that doubles the primitive cell. A point with * is interpolated, which is least sure for the lowest branches, and can make a real mode imaginary. At ζ = 0 the longitudinal modes have their shift for that direction. A mode with * that lies below the lowest calculated one may be the interpolation's own error.", "A negative frequency is an imaginary one.", "Wavevectors q are in the reciprocal axes of the conventional cell.", "The vibrations are calculated without spin–orbit coupling, which can shift them with such heavy atoms.", "The remaining notes are on the crystal's structure and ground state.", "A real form can lie above another if it is made at high pressure or temperature. DFT can also misrank two forms, as r²SCAN puts rutile above anatase, and hcp Co above bcc.", "Nearly all the compounds of Po from which the hull is built are copies of like elements' compounds, so a missing competing phase is likelier than usual.", "Without spin–orbit coupling, the gap in r²SCAN of a compound of Pb, Bi or Po can be far wider than the real one, as it is in PbTe and Bi₂Te₃.", "With spin–orbit coupling a gap in r²SCAN is usually too narrow, so it needn't be nearer the real one than the gap without."], "caution": "Some of these results are doubtful; see the notes after them.", "structure": {"cell": {"a": 5.453}, "sites": [["Po", "4a", 0, 0, 0], ["O", "8c", 0.25, 0.25, 0.25]], "relaxed_in": "r²SCAN", "starting_structure": "a measured one from the Crystallography Open Database"}, "values": {"has_imaginary_modes": true, "most_imaginary_frequency_cm-1": -125, "most_imaginary_at": "q = (1/2, 1/2, 0)", "highest_frequency_cm-1": 550, "optical_frequencies_at_gamma_cm-1": [77, 77, 77, 465, 465, 465], "highest_longitudinal_frequency_at_gamma_cm-1": 519, "frequencies_at_zone_boundary_cm-1": {"X": [-63, -63, -51, 209, 243, 243, 314, 314, 550], "L": [-62, -62, 121, 198, 198, 315, 419, 419, 488]}, "dispersion_cm-1": {"(ζ, 0, 0)": {"ζ = 0": [0, 0, 0, 77, 77, 465, 465, 465, 519], "ζ = 1/4": [17, 17, 50, 50, 88, 442, 454, 454, 525], "ζ = 1/2": [-75, -75, 96, 96, 156, 367, 421, 421, 536], "ζ = 7/12*": [-78, -78, 119, 119, 173, 328, 406, 406, 540], "ζ = 3/4": [-72, -72, 175, 175, 196, 221, 367, 367, 546], "ζ = 1": [-63, -63, -51, 209, 243, 243, 314, 314, 550]}, "(ζ, ζ, 0)": {"ζ = 0": [0, 0, 0, 77, 77, 465, 465, 465, 519], "ζ = 1/4": [-70, 25, 59, 108, 171, 419, 446, 447, 518], "ζ = 5/12*": [-126, -18, 100, 151, 236, 348, 412, 420, 518], "ζ = 1/2": [-125, -31, 119, 158, 260, 307, 389, 410, 515], "ζ = 3/4": [-56, 104, 127, 150, 215, 301, 302, 358, 534], "ζ = 1": [-63, -63, -51, 209, 243, 243, 314, 314, 550]}, "(ζ, ζ, ζ)": {"ζ = 0": [0, 0, 0, 77, 77, 465, 465, 465, 519], "ζ = 1/8*": [28, 28, 67, 107, 107, 441, 458, 458, 517], "ζ = 1/4": [-16, -16, 123, 154, 154, 396, 441, 441, 508], "ζ = 3/8*": [-52, -52, 141, 185, 185, 335, 425, 425, 496], "ζ = 1/2": [-62, -62, 121, 198, 198, 315, 419, 419, 488]}}, "density_of_states": {"bin_width_cm-1": 40, "percent_of_modes": [2, 2, 4, 12, 9, 7, 6, 4, 5, 9, 9, 2, 5, 6], "percent_imaginary": 18.6}, "mean_frequency_cm-1": null, "zero_point_energy_meV_per_atom": null, "vibrational_entropy_J_per_K_mol_atoms": null, "isochoric_heat_capacity_J_per_K_mol_atoms": null}, "ground_state": {"method": "r²SCAN", "program": "our DFT code", "energy_above_hull_meV_per_atom": 73, "magnetic_order": "none"}, "repeats": [{"of": "harmonic phonons", "report": ["Where the record gives no value, any figure that this repeat has for it isn't a value either.", "VASP repeated the harmonic phonons with r²SCAN, on our DFT code's structure, at all its wavevectors. The Born charges and ε∞ are our DFT code's.", "Stability of the harmonic phonons in r²SCAN: there are imaginary modes at 16 of the 19 wavevectors that were calculated. The lowest mode is 119i cm⁻¹ at q = (1/2, 1/2, 0). It has 71% of its kinetic energy on O and 29% on Po. O moves furthest. So the crystal would distort at 0 K, unless zero-point motion prevents it. Heat can make such a structure stable, which harmonic phonons can't show. Here q is in the reciprocal axes of the conventional cell.", "At Γ the optical modes are at 87 (×3) and 467 (×3) cm⁻¹. That is without the field of a longitudinal wave, with which the highest is 521 cm⁻¹. The whole spectrum's top is 550 cm⁻¹.", "On the zone's boundary, where a wave doubles the cell, the lowest mode at each point is 58i cm⁻¹ at X and 56i cm⁻¹ at L.", "The following don't count as values, since they need every mode to be real. With every imaginary mode, which is 17.5% of all, taken as a real one of the same size, the sums over the zone give a mean frequency of 246 cm⁻¹, a zero-point energy of 45.8 meV per atom, and at 298 K an entropy of 30.2 and a heat capacity of 21.5 J/(K·mol of atoms). The lowest gap in the spectrum runs from 467 to 489 cm⁻¹.", "For this check both codes moved the atoms by about 0.025 Å, and not the first run's 0.003, so our test by energy that the electrons kept their state is looser. VASP's energy at rest isn't tested, since the codes' energies can't be compared.", "VASP repeated the forces on our DFT code's structure. VASP finds a mode of 119i cm⁻¹ at q = (1/2, 1/2, 0), so it gives no value that needs every mode to be real."], "run_times": {"this_calculation": ["Our DFT code, r²SCAN single point, 14 runs: from 11 s (3 atoms, 8×8×8 k-mesh) to 47 s (12 atoms, 128 k-points) on 4 vCPUs (AMD EPYC), summing to 8.2 min.", "Our DFT code, r²SCAN single point, 26 runs (24 atoms, 64 k-points): 23 to 36 s each on 16 vCPUs, summing to 13 min.", "phonopy, phonon spectrum and thermal properties from given force constants (3 atoms): 2 s on 4 vCPUs (AMD EPYC)."]}}], "notes_on_the_results": {"notes": ["There are imaginary modes at 17 of the 19 wavevectors that were calculated. The lowest calculated mode is 125i cm⁻¹ at q = (1/2, 1/2, 0). It has 72% of its kinetic energy on O and 28% on Po. O moves furthest. So the crystal would distort at 0 K, unless zero-point motion prevents it. Heat can make such a structure stable, which harmonic phonons can't show.", "The sums over the modes don't count as values, since they need every mode to be real. With every imaginary mode, which is 18.6% of all, taken as a real one of the same size, the sums over the zone give a mean frequency of 246 cm⁻¹, a zero-point energy of 45.8 meV per atom, and at 298 K an entropy of 29.8 and a heat capacity of 21.5 J/(K·mol of atoms). The lowest gap in the spectrum runs from 465 to 488 cm⁻¹.", "The remaining notes are on the crystal's structure and ground state.", "Its volume ends 9% smaller than in the measured structure from which it began, which is beyond the usual error.", "The crystal lies 73 meV per atom above another structure of this formula, one built by analogy with a form of TeO₂, in space group Pbca."]}, "run_times": {"this_property": ["Our DFT code, r²SCAN single point, 15 runs: from 2 s (3 atoms, 8×8×8 k-mesh) to 47 s (12 atoms, 128 k-points) on 4 vCPUs (AMD EPYC), summing to 7.3 min.", "Our DFT code, r²SCAN single point, 26 runs (24 atoms, 64 k-points): 21 to 39 s each on 16 vCPUs, summing to 13 min.", "Our DFT code, r²SCAN DFPT permittivity and Born charges with their ground state (3 atoms, 6×6×6 k-mesh, 6×6×6 k-mesh for the field's response in a reduced basis, 10×10×10 k-mesh for the sum of the electric susceptibility): 26 s on 4 vCPUs (AMD EPYC).", "phonopy, phonon spectrum and thermal properties from given force constants (3 atoms): 3 s on 4 vCPUs (AMD EPYC).", "phonopy, phonon density of states from given force constants (3 atoms): 8 s on 4 vCPUs (AMD EPYC).", "phonopy, phonon dispersion from given force constants (3 atoms): 2 s on 4 vCPUs (AMD EPYC).", "Together these used 3.9 vCPU-hours."]}}